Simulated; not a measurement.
{"formula": "CoNb3(PO4)6", "space_group": "P1", "property": "magnetic ground state among collinear orders", "method": {"name": "r²SCAN+U (U = 2.3 eV on Co)", "program": "dft", "known_error": "On oxides and halides with a U in our tests, it told rightly whether a magnet has a net moment or is an antiferromagnet in 158 of 184, missed measured ordered moments by 0.3 μB on average, and gave an order to 10 of 11 that really have none. Its competing phases and elements may have used any of our builds. Put on one zero, their energies agreed within 0.13 meV per atom in nine of ten, but about one magnetic run in fifty ended in another state."}, "notes": ["The moments are spins alone, and a site's is that within a sphere whose radius is about 0.4 of its atom's shortest bond.", "A label such as O1 counts that element's sites, in the structure's order.", "In our tests on oxides, the gap in r²SCAN with a U missed measured ones by 0.5 eV on average, and was about as often too wide as too narrow.", "With a U, an order of the d orbitals can distort a crystal far more than it really does."], "caution": "Some of these results are doubtful; see the notes after them.", "values": {"magnetic_order": "ferromagnetic", "kind_of_order_is_decided_in_this_method": false, "net_moment_μB_per_formula_unit": 4.0, "magnetisation_T": 0.098, "site_moments_μB": {"Co": 3.14, "O1": 0.06, "O8": 0.06, "O24": 0.09, "O2": 0.11, "O23": 0.06, "O17": 0.07}, "list_of_orders": [{"order": "spins opposed in none of the Co–Co pairs at 8.63 Å and all at 8.90 Å", "energy_meV_per_magnetic_atom": -0.4}, {"order": "spins opposed in half of the Co–Co pairs at 8.63 Å and none at 8.90 Å", "energy_meV_per_magnetic_atom": -0.4}, {"order": "spins opposed in half of the Co–Co pairs at 8.63 Å and all at 8.90 Å", "energy_meV_per_magnetic_atom": -0.4}, {"order": "spins opposed in all of the Co–Co pairs at 8.63 Å and none at 8.90 Å", "energy_meV_per_magnetic_atom": -0.3}, {"order": "parallel spins", "energy_meV_per_magnetic_atom": 0}]}, "structure": {"cell": {"a": 8.62, "b": 8.632, "c": 8.903, "alpha": 90.33, "beta": 118.66, "gamma": 119.93}, "sites": [["Co", "1a", 0, 0, 0], ["Nb", "1a", 0.4298, 0.7163, 0.1456], ["Nb", "1a", 0.4351, 0.2202, 0.6516], ["Nb", "1a", 0.997, 0.4997, 0.4963], ["P", "1a", 0.2044, 0.8268, 0.3141], ["P", "1a", 0.2121, 0.8936, 0.8268], ["P", "1a", 0.4897, 0.3826, 0.315], ["P", "1a", 0.5047, 0.6178, 0.8232], ["P", "1a", 0.9333, 0.3204, 0.8233], ["P", "1a", 0.9349, 0.1098, 0.3149], ["O", "1a", 0.0443, 0.8379, 0.1519], ["O", "1a", 0.056, 0.9021, 0.8519], ["O", "1a", 0.0824, 0.6455, 0.3529], ["O", "1a", 0.0871, 0.7288, 0.6565], ["O", "1a", 0.1221, 0.505, 0.9841], ["O", "1a", 0.1327, 0.145, 0.4898], ["O", "1a", 0.291, 0.5653, 0.6533], ["O", "1a", 0.3141, 0.2084, 0.1553], ["O", "1a", 0.3459, 0.994, 0.4876], ["O", "1a", 0.3525, 0.0752, 0.7979], ["O", "1a", 0.3621, 0.8114, 0.2877], ["O", "1a", 0.3684, 0.8689, 0.9885], ["O", "1a", 0.4772, 0.5546, 0.287], ["O", "1a", 0.4844, 0.6237, 0.9858], ["O", "1a", 0.4994, 0.3605, 0.4902], ["O", "1a", 0.5178, 0.4477, 0.7981], ["O", "1a", 0.6883, 0.7976, 0.8437], ["O", "1a", 0.7088, 0.4416, 0.3507], ["O", "1a", 0.7253, 0.2842, 0.798], ["O", "1a", 0.735, 0.9271, 0.2876], ["O", "1a", 0.9121, 0.2715, 0.3461], ["O", "1a", 0.9237, 0.3603, 0.6515], ["O", "1a", 0.9473, 0.1567, 0.8458], ["O", "1a", 0.9495, 0.1034, 0.154]], "relaxed_in": "r²SCAN+U (U = 2.3 eV on Co)", "starting_structure": "a calculated one from the Materials Project"}, "ground_state": {"method": "r²SCAN+U", "program": "dft", "energy_above_hull_meV_per_atom": 0}, "notes_on_the_results": {"notes": ["By their coarse meshes of k-points, the list's energies can be several meV off.", "The crystal's structure is within 0.1 Å of space group R3.", "The crystal's relaxation began in space group R3 with 34 atoms in the primitive cell, and didn't keep that symmetry.", "The magnetic order is undecided, since the lowest states are too close to rank with confidence. One of them has opposed spins and no net moment, and the values are for another. The spins lie 8.6 Å or more apart and hardly couple, so they would be paramagnetic at all but the lowest temperatures.", "No state is clearly lower than this one, of those found from nine collinear starts. The list's distances and energies, per Co, are from rougher runs with fewer k-points, on the structure relaxed from parallel spins. With the full k-points, and relaxed only where that promised a gain, the best other state lies 0.2 meV per Co lower. That is so slight that parallel spins are shown by convention. The list leaves out further states, from −0.1 up.", "The electrons with a U may settle in several states, and this is the lowest that a search found in this cell. The orbitals with a U have less symmetry than the starting structure, and the atoms were free to follow."]}}